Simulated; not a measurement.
{"formula": "Gd4C2Cl3", "space_group": "Pnma", "property": "relaxed structure and formation energy", "method": {"name": "r²SCAN", "program": "dft", "known_error": "On oxides and halides in our tests, it missed measured formation enthalpies by 0.07 eV per atom and volumes by 1% on average. Its competing phases and elements may have used any of our builds. Put on one zero, their energies agreed within 0.13 meV per atom in nine of ten, but about one magnetic run in fifty ended in another state."}, "notes": ["A learned potential took the relaxation's first steps, and DFT finished it. No distortion of lower symmetry was looked for, except any that an order of spins or orbitals brings, so the crystal may be unstable against one.", "The hull is built from a list of measured and predicted phases of these elements, in the same method. Most of those were relaxed by a learned potential and then loosely by DFT, which in a few left the potential's cell as it was.", "The states at the Fermi level are averaged over about 0.1 eV.", "A label such as Gd1 counts that element's sites, in the structure's order.", "Our list of phases has no other structure of this formula, so none was compared.", "Without a U, r²SCAN can turn an insulating oxide or halide with moments into a metal.", "r²SCAN can choose the wrong magnetic order in a metal."], "caution": "Some of these results are doubtful; see the notes after them.", "values": {"formation_energy_eV_per_atom": -1.545, "energy_above_hull_meV_per_atom": 0, "cohesive_energy_eV_per_atom": 5.46, "band_gap_eV": 0.0, "states_at_fermi_level_per_eV_per_atom": 0.21, "unenhanced_sommerfeld_coefficient_mJ_per_K2_per_mol_of_atoms": 0.5, "density_g_per_cm3": 6.45, "volume_Å3_per_atom": 21.71, "magnetic_order": "antiferromagnetic", "kind_of_order_is_decided_in_this_method": false, "net_moment_μB_per_formula_unit": 0.0, "dimensions_of_bonding": 3, "is_polar": false, "nearest_neighbours_Å": {"Gd–C": 2.42, "Gd–Cl": 2.68}, "neighbours": {"Gd1": "3 C (2 at 2.47 and 1 at 2.55 Å), 3 Cl (1 at 2.81 and 2 at 3.02 Å) and 1 Gd at 3.36 Å [GdC₃Cl₃ octahedron, angles 75 to 97°]", "Gd2": "3 C (2 at 2.52 and 1 at 2.57 Å), 3 Cl (1 at 2.83 and 2 at 2.86 Å) and 1 Gd at 3.36 Å [GdC₃Cl₃ octahedron, angles 80 to 97°]", "Gd3": "4 C (2 at 2.61, 1 at 2.66 and 1 at 2.67 Å), 2 Cl at 2.88 Å and 5 Gd (1 at 3.40, 2 at 3.49 and 2 at 3.52 Å) [GdC₄Cl₂ octahedron, angles 80 to 95°]", "Gd4": "2 C at 2.42 Å (99° apart), 4 Cl (1 at 2.68, 1 at 2.83 and 2 at 3.01 Å) and 1 Gd at 3.40 Å [GdC₂Cl₄ octahedron, uneven bonds, angles 75 to 99°]", "C1 and C2": "6 Gd at 2.42 to 2.67 Å", "Cl1": "4 Gd (1 at 2.81, 1 at 2.83 and 2 at 2.88 Å)", "Cl2": "5 Gd (1 at 2.83, 2 at 3.01 and 2 at 3.02 Å)", "Cl3": "3 Gd (1 at 2.68 and 2 at 2.86 Å)"}, "lowest_mixture_of_other_formulas": [{"formula": "Gd6C3Cl5", "space_group": "C2/m", "share_of_atoms": 0.778, "formation_energy_eV_per_atom": -1.612}, {"formula": "Gd2CCl", "space_group": "R-3m", "share_of_atoms": 0.222, "formation_energy_eV_per_atom": -1.277, "structure_is_from": "the Materials Project"}], "energy_above_that_mixture_meV_per_atom": -7}, "structure": {"cell": {"a": 10.66, "b": 3.691, "c": 19.867}, "sites": [["Gd", "4c", 0.1014, 0.25, 0.1672], ["Gd", "4c", 0.1246, 0.25, 0.3357], ["Gd", "4c", 0.1369, 0.25, 0.7562], ["Gd", "4c", 0.1393, 0.25, 0.9275], ["C", "4c", 0.3644, 0.25, 0.3488], ["C", "4c", 0.3874, 0.25, 0.7494], ["Cl", "4c", 0.3616, 0.25, 0.1452], ["Cl", "4c", 0.3782, 0.25, 0.5471], ["Cl", "4c", 0.3881, 0.25, 0.9452]], "relaxed_in": "r²SCAN", "before_relaxation": {"source": "a calculated one from the Materials Project", "space_group": "Pnma", "cell": {"a": 10.694, "b": 3.707, "c": 19.947}, "sites": [["Gd", "4c", 0.1003, 0.25, 0.1684], ["Gd", "4c", 0.1238, 0.25, 0.3367], ["Gd", "4c", 0.138, 0.25, 0.7564], ["Gd", "4c", 0.1393, 0.25, 0.9277], ["C", "4c", 0.3636, 0.25, 0.3487], ["C", "4c", 0.3887, 0.25, 0.7508], ["Cl", "4c", 0.3601, 0.25, 0.1448], ["Cl", "4c", 0.38, 0.25, 0.5483], ["Cl", "4c", 0.3876, 0.25, 0.9466]]}}, "notes_on_the_results": {"notes": ["Through its 2 to 4 C and 2 to 4 Cl, each Gd shares edges with 9 to 11 Gd, and corners with 4 to 6 Gd (Gd–C/Cl–Gd 163 to 180°).", "The formation energy is relative to ferromagnetic hcp Gd, graphite and Cl₂ molecules.", "The relaxed crystal is itself among the listed phases, one from the Materials Project, and the Materials Project or the COD lists a sample in its space group.", "The magnetic order is undecided, since the lowest states are too close to rank with confidence."]}, "run_times": {"relaxation_and_ground_state": ["The learned potential PET-OMat, first guess at the structure, which DFT may not use (36 atoms): 11 s on 4 vCPUs (Intel Xeon).", "r²SCAN single point (36 atoms, 12 k-points, spin-polarised): 78 s on 4 vCPUs (Intel Xeon).", "r²SCAN single point, 86 runs (spin-polarised): from 32 s (36 atoms, 72 k-points, light settings) to 9.6 min (144 atoms, 32 k-points) on 16 vCPUs, summing to 1.8 h.", "r²SCAN relaxation, 2 runs (spin-polarised): 70 s (36 atoms, 60 k-points, 5 steps) and 7.0 min (144 atoms, 16 k-points, 6 steps) on 16 vCPUs (AMD EPYC).", "r²SCAN single point with band energies (36 atoms, 128 k-points, bands at 96 k-points, spin-polarised): 4.5 min on 16 vCPUs (AMD EPYC).", "Together these used 32 vCPU-hours."]}}